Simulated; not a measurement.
{"formula": "Hf5Sn3N", "space_group": "P6_3/mcm", "property": "optical response and colour of a metal", "method": {"name": "r²SCAN", "program": "dft", "known_error": "In our tests on 21 metals, its reflectance near 633 nm missed the measured one by 4 percentage points in the median, but by 19 to 28 in copper, TiN and AuAl₂, and in an earlier test by 38 in VN."}, "notes": ["The spectrum is that of independent particles, without local fields or spin–orbit coupling. The free electrons' damping isn't calculated, but taken as 0.1 eV. The transitions between bands are smeared by 0.1 eV, and their lifetimes, which would smooth peaks and dips, are left out.", "A reflectance is a flat surface's at normal incidence, and the colour is that of its mirror reflection in daylight. They and ε are means over polarisations. The film is free-standing and has that mean ε, and the sunlight is AM1.5G. The sphere is far smaller than the wavelength, and a value for a range is a mean over photon energy.", "The lowest plasmon is taken as the first energy at which ε₁ rises through zero with an ε₂ under 2, or under 5 if that zero is sharp. The strongest peak of energy loss can lie far higher. Over 8 eV ε₁ often grazes zero, so the plasmon can be many eV wide, and another zero could have counted. Its energy hasn't been tested against measurement."], "structure": {"cell": {"a": 8.343, "c": 5.702}, "sites": [["Hf", "4d", "1/3", "2/3", 0], ["Hf", "6g", 0.222, 0, 0.25], ["Sn", "6g", 0.5952, 0, 0.25], ["N", "2b", 0, 0, 0]], "relaxed_in": "r²SCAN", "starting_structure": "a calculated one from the Alexandria database"}, "values": {"unscreened_plasma_energy_of_free_electrons_eV": 2.64, "least_unscreened_plasma_energy_over_polarisations_eV": 2.2, "polarisation_of_plasmon_and_onset": "along c", "lowest_plasmon_eV": 16.31, "interband_onset_eV": null, "reflectance_percent": {"450 nm": 47, "550 nm": 47, "633 nm": 48, "650 nm": 48}, "permittivity_at_633_nm": {"ε1": 8.6, "ε2": 19}, "interband_ε2": {"0.5 eV": 37, "0.75 eV": 30, "1 eV": 21, "1.25 eV": 19, "1.5 eV": 18, "2 eV": 19, "3 eV": 16, "5 eV": 11}, "colour_CIELAB": {"L*": 74, "a*": 1, "b*": 1, "C*": 2}, "sunlight_absorbed_by_an_opaque_piece_percent": 50, "daylight_through_a_10_nm_film_percent": 25, "width_of_hyperbolic_range_eV": 0.0, "absorption_of_a_small_sphere_in_water_um2_per_um3": {"400 to 700 nm": 12, "700 to 1350 nm": 5.3}, "mean_interband_ε2_from_800_to_2500_nm": 24}, "ground_state": {"method": "r²SCAN", "program": "dft", "energy_above_hull_meV_per_atom": 0, "magnetic_order": "none"}, "notes_on_the_results": {"notes": ["The free electrons' plasma energy is 2.64 eV (2.2 across c and 3.4 along c). The plasmon is given for light polarised along c, where the crystal conducts best. That polarisation's ε₁ first rises through zero at 1.01 eV, but with an ε₂ of 25 that is too damped to count as a plasmon. The lowest zero that is sharp, or has little loss, is the plasmon at 16.31 eV.", "For light polarised along c, the ε₂ of the transitions between bands is already over 1 at 0.3 eV, the lowest energy that is looked at, so no onset is given. A clear window, in which it stays under 1 just above the plasmon, is looked for only where the plasmon lies under 5 eV.", "At 633 nm, depending on the polarisation, it reflects 47% across c and 51% along c, a contrast of 4 points.", "The absorption of a small sphere of it in water has no strong, clear peak between 0.5 and 5 eV, but rises to 38 μm² per μm³ by 5 eV. The sphere's plasmon needs ε₁ near −3.5 and a small ε₂.", "From 4.82 eV to 5.89 eV, ε₁ is negative for one polarisation and positive for another, and that is the widest of several such stretches. But to count as hyperbolic it has to be larger in size than ε₂ in both, and no such range is 0.05 eV wide. Within that stretch it comes nearest at 5.16 eV, where ε is 2.2 + 12i across c and −1.6 + 11i along c."]}, "run_times": {"this_property": ["r²SCAN single point with independent-particle optics (18 atoms, 216 k-points, 328 bands, k·p interpolation between the k-points): 6.3 min on 4 vCPUs (Intel Xeon)."]}}